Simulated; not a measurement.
{"formula": "CdPH", "space_group": "Ama2", "property": "relaxed structure and formation energy", "method": {"name": "r²SCAN", "program": "dft", "known_error": "On compounds other than oxides and halides in our tests, it missed measured formation enthalpies by 0.06 eV per atom and volumes by 1.6% on average. Its competing phases and elements may have used any of our builds. Put on one zero, their energies agreed within 0.13 meV per atom in nine of ten, but about one magnetic run in fifty ended in another state."}, "notes": ["A learned potential took the relaxation's first steps, and DFT finished it. No distortion of lower symmetry was looked for, except any that an order of spins or orbitals brings, so the crystal may be unstable against one.", "The hull is built from a list of measured and predicted phases of these elements, in the same method. Most of those were relaxed by a learned potential and then loosely by DFT, which in a few left the potential's cell as it was.", "The formation energy leaves out zero-point energy, which matters with so much hydrogen.", "The formation energy is relative to hcp Cd, black P (measured enthalpies usually start from red P or else from white P, which lies higher) and H₂ molecules.", "Our list of phases has no other structure of this formula, so none was compared."], "caution": "Some of these results are doubtful; see the notes after them.", "values": {"formation_energy_eV_per_atom": -0.093, "energy_above_hull_meV_per_atom": 20, "cohesive_energy_eV_per_atom": 2.36, "band_gap_eV": 0.36, "gap_is_direct": false, "least_direct_gap_eV": 1.08, "density_g_per_cm3": 4.33, "volume_Å3_per_atom": 18.47, "magnetic_order": "none", "dimensions_of_bonding": 3, "is_polar": true, "nearest_neighbours_Å": {"P–H": 1.42, "Cd–P": 2.61}, "neighbours": {"Cd": "4 P (2 at 2.61 and 2 at 2.68 Å) and 2 Cd at 3.30 Å [CdP₄ tetrahedron, angles 101 to 124°]", "P": "1 H at 1.42 Å and 4 Cd (2 at 2.61 and 2 at 2.68 Å)", "H": "1 P at 1.42 Å"}, "lowest_mixture_of_other_formulas": [{"formula": "Cd3P2", "space_group": "P4_2/nmc", "share_of_atoms": 0.417, "formation_energy_eV_per_atom": -0.15, "structure_is_from": "the Materials Project"}, {"formula": "H2", "share_of_atoms": 0.333}, {"formula": "CdP2", "space_group": "P4_12_12", "share_of_atoms": 0.25, "formation_energy_eV_per_atom": -0.203, "structure_is_from": "the Materials Project"}], "energy_above_that_mixture_meV_per_atom": 20}, "structure": {"cell": {"a": 6.6, "b": 5.774, "c": 5.815}, "sites": [["Cd", "4a", 0, 0, 0], ["P", "4b", 0.25, 0.2201, 0.2909], ["H", "4b", 0.25, 0.0458, 0.4631]], "relaxed_in": "r²SCAN", "before_relaxation": {"source": "a calculated one from the Alexandria database", "space_group": "Ama2", "cell": {"a": 6.672, "b": 5.786, "c": 5.848}, "sites": [["Cd", "4a", 0, 0, 0], ["P", "4b", 0.25, 0.2213, 0.289], ["H", "4b", 0.25, 0.0457, 0.4611]]}}, "notes_on_the_results": {"notes": ["With a gap as narrow as this crystal's, r²SCAN can put the wrong valley lowest, as it does in Ge.", "No moments survive from a start with parallel spins.", "The band gap is indirect, from Γ to the zone-boundary point k = (0, 0, 1). The least direct gap lies at Γ. Here k is in the reciprocal axes of the conventional cell.", "In r²SCAN, a gap as narrow as this crystal's is often half the real one, or less."]}, "run_times": {"relaxation_and_ground_state": ["The learned potential PET-MAD, first guess at the structure, which DFT may not use (6 atoms): 12 s on 4 vCPUs (AMD EPYC).", "r²SCAN single point, 3 runs (6 atoms): from 12 s (96 k-points, spin-polarised) to 18 s (512 k-points) on 4 vCPUs (Intel Xeon), summing to 44 s.", "r²SCAN relaxation (6 atoms, 150 k-points, 6 steps): 16 s on 4 vCPUs (Intel Xeon).", "r²SCAN single point with band energies, 2 runs (6 atoms, 192 k-points): 10 s (bands at 8 k-points) and 19 s (bands at 188 k-points) on 4 vCPUs (Intel Xeon).", "Together these used 6.7 vCPU-minutes."]}}